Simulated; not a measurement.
{"formula": "MgZrZn10", "space_group": "Pmmm", "property": "electric field gradients and quadrupole couplings", "method": {"name": "r²SCAN", "program": "dft", "known_error": "In our tests on 74 crystals, 83 quadrupole couplings of various elements lay typically 10% from the measured ones, and within 25% four times in five, though small ones can be far off."}, "notes": ["The gradients are for atoms at rest. Vzz is the tensor's principal value of largest size. A coupling is the size of eQVzz/h, for the isotope's tabulated quadrupole moment Q (Stone, IAEA, INDC(NDS)-0833, 2021). A site's number counts its element's sites in the structure's order."], "caution": "Some of these results are doubtful; see the notes after them.", "structure": {"cell": {"a": 4.148, "b": 5.075, "c": 8.892}, "sites": [["Mg", "1a", 0, 0, 0], ["Zr", "1g", 0, 0.5, 0.5], ["Zn", "1d", 0.5, 0, 0.5], ["Zn", "1f", 0.5, 0.5, 0], ["Zn", "2q", 0, 0, 0.3281], ["Zn", "2r", 0, 0.5, 0.1623], ["Zn", "4v", 0.5, 0.2585, 0.2607]], "relaxed_in": "r²SCAN", "starting_structure": "a calculated one from the Alexandria database"}, "values": {"sites": {"Mg": {"Vzz_1e21_V_per_m2": 1.1, "asymmetry": 0.21, "isotope": "25Mg", "quadrupole_coupling_size_MHz": 5.32, "highest_NQR_line_MHz": 1.58}, "Zr": {"Vzz_1e21_V_per_m2": 3.19, "asymmetry": 0.35, "isotope": "91Zr", "quadrupole_coupling_size_MHz": 13.6, "highest_NQR_line_MHz": 3.98}, "Zn1": {"Vzz_1e21_V_per_m2": -1.8, "asymmetry": 0.27, "Vzz_axis": "along b", "isotope": "67Zn", "quadrupole_coupling_size_MHz": 5.31, "highest_NQR_line_MHz": 1.57}, "Zn2": {"Vzz_1e21_V_per_m2": 5.88, "asymmetry": 0.25, "Vzz_axis": "along b", "isotope": "67Zn", "quadrupole_coupling_size_MHz": 17.4, "highest_NQR_line_MHz": 5.14}, "Zn3": {"Vzz_1e21_V_per_m2": 3.6, "asymmetry": 0.0, "Vzz_axis": "along c", "isotope": "67Zn", "quadrupole_coupling_size_MHz": 10.6, "highest_NQR_line_MHz": 3.19}, "Zn4": {"Vzz_1e21_V_per_m2": 3.49, "asymmetry": 0.63, "Vzz_axis": "along b", "isotope": "67Zn", "quadrupole_coupling_size_MHz": 10.3, "highest_NQR_line_MHz": 2.89}, "Zn5": {"Vzz_1e21_V_per_m2": 0.82, "asymmetry": 0.68, "Vzz_axis": "at 75° to its shortest bond (to Zn)", "isotope": "67Zn", "quadrupole_coupling_size_MHz": 2.42, "highest_NQR_line_MHz": 0.675}}}, "ground_state": {"method": "r²SCAN", "program": "dft", "energy_above_hull_meV_per_atom": 55, "magnetic_order": "none"}, "notes_on_the_results": {"notes": ["At Zn5, a coarser mesh of k-points changes the gradient by 11%.", "At Mg and Zr, a coarser mesh of k-points may change the gradient by up to a quarter, or by 0.04 × 10²¹ V/m² where it is small."]}, "run_times": {"this_property": ["r²SCAN single point with electric field gradients (12 atoms, 990 k-points): 24 s on 16 vCPUs (AMD EPYC).", "r²SCAN single point with electric field gradients (12 atoms, 448 k-points): 35 s on 4 vCPUs (AMD EPYC).", "Together these used 8.7 vCPU-minutes."]}}